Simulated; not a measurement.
{"formula": "Hf0.5Np0.5N", "space_group": "Fm-3m", "property": "random alloy", "of": {"alloy": "Hf1-xNpxN", "x": 0.5}, "method": {"name": "r²SCAN on a special quasirandom cell of 60 atoms, at 0 K and without the entropy of mixing", "program": "The DFT code, and icet 4.0 for the arrangement", "known_error": "We have no test on such alloys, and in our tests on eight alloys of two metals, the mixing energy missed the measured or fitted one by 17 meV per atom on average, and by 48 in Cu–Au."}, "notes": ["The cell's spins were started in the ferromagnetic order that was found for NpN. No other start was tried, so a lower state may exist, and a real alloy's spins may be disordered. The mixing energy is taken from each end member's own lowest state, which for HfN has no moments.", "The distances are means over each shared site's 6 nearest atoms.", "The formation energy is relative to hcp Hf, α-Np and N₂ molecules.", "A partly filled 5f shell has several states in r²SCAN, and a calculation can end in one that is up to 0.1 eV per atom above the lowest, with another gap and another ranking of the magnetic orders. In our tests, r²SCAN's volumes for metals with moments on uranium, plutonium or americium ran from 6% too small to 15% too large.", "The moments on neptunium are the spins alone, without the orbital moment, which opposes the spin and is usually as large or larger. The real moments on neptunium, and their order, may be quite different, and in many such metals they vanish.", "Neptunium has no stable isotope, so this crystal is radioactive."], "caution": "Some of these results are doubtful; see the notes after them.", "structure": {"cell": {"a": 4.73}, "sites": [[{"Hf": 0.5, "Np": 0.5}, "4a", 0, 0, 0], ["N", "4b", 0.5, 0.5, 0.5]], "relaxed_in": "r²SCAN", "starting_structure": "one between the relaxed HfN and NpN, both begun in the structure of HfN, which is a measured one from the Crystallography Open Database"}, "values": {"mixing_energy_meV_per_atom": -4.2, "interaction_parameter_eV_per_shared_site": -0.034, "formation_energy_eV_per_atom": -1.721, "net_spin_moment_μB_per_atom": 0.85, "mean_sizes_of_spin_moments_in_atomic_spheres_μB": {"Np": 2.79, "N": 0.06}, "density_g_per_cm3": 13.92, "volume_Å3_per_atom": 13.23, "volume_above_vegards_law_percent": -1.0, "mean_nearest_neighbour_distances_Å": {"Hf–N": 2.3, "Np–N": 2.43}}, "ground_state": {"method": "r²SCAN", "program": "dft", "energy_above_hull_meV_per_atom": 75}, "notes_on_the_results": {"notes": ["Those differ slightly, which adds to the error of any difference between the runs, and can by itself fail a check.", "Among measured and predicted phases the hull is of NpHfN2 (R-3m), and lies 79 meV per atom below the end members in this structure, from which the mixing energy is taken.", "The mixing energy takes the end members on the cell's own k-points, and would be −4.6 meV per atom with them on their usual meshes. In our tests on small cells of metals, the k-points left errors of up to 4 meV per atom in the mixing energy.", "A partly filled f shell can settle in other orbitals in the cell than in the more symmetric end members, which would shift the mixing energy.", "The structure is the supercell's average, in HfN's symmetry, and the atoms lie up to 0.24 Å from its sites. A learned potential took the relaxation's first steps, and DFT finished it.", "The crystal lies 75 meV per atom above another structure of this formula, one built by analogy with a form of UHfN₂, in space group R-3m. That structure has a formation energy of −1.797 eV per atom and 13.1 Å³ per atom, and is listed with 4 atoms in its primitive cell. On its own mesh of k-points, that structure's gap is zero in r²SCAN (a full calculation may find another magnetic order, and a gap that differs by about 1 eV).", "The HfN on the hull lies 39 meV per atom below a measured form, which is in space group Fm-3m (COD 1539063)."]}, "run_times": {"this_property": ["r²SCAN single point, 4 runs (2 atoms): from 2 s (13×13×13 k-mesh, light settings) to 3 s (13×13×13 k-mesh, spin-polarised, light settings) on 4 vCPUs, summing to 10 s.", "r²SCAN relaxation, 2 runs (2 atoms): 6 s (21×21×21 k-mesh, 2 steps) and 7 s (16×16×16 k-mesh, 5 steps) on 4 vCPUs (Intel Xeon).", "r²SCAN single point with band energies (2 atoms, 12×12×12 k-mesh, bands at 298 k-points): 8 s on 4 vCPUs (Intel Xeon Platinum 8259CL).", "r²SCAN single point with density of states (2 atoms, 18×18×18 k-mesh): 8 s on 4 vCPUs (Intel Xeon Platinum 8175M).", "r²SCAN+SOC single point with density of states (2 atoms, 18×18×18 k-mesh): 8 s on 4 vCPUs (AMD EPYC 9R45).", "The learned potential PET-OMat, first guess at the structure, which DFT may not use (2 atoms): 11 s on 4 vCPUs (AMD EPYC).", "r²SCAN single point, 7 runs (spin-polarised): from 3 s (2 atoms, 7×7×7 k-mesh) to 35 s (8 atoms, 432 k-points, light settings) on 4 vCPUs (AMD EPYC), summing to 2.4 min.", "r²SCAN single point, 2 runs (spin-polarised): 52 s (2 atoms, 3,600 k-points) and 66 s (8 atoms, 2,000 k-points) on 16 vCPUs (AMD EPYC).", "r²SCAN single point (60 atoms, 120 k-points, spin-polarised): 72 min on 32 vCPUs (AMD EPYC).", "r²SCAN relaxation, 3 runs (2 atoms, spin-polarised): from 27 s (15×15×15 k-mesh, 6 steps) to 48 s (20×20×20 k-mesh, 4 steps) on 4 vCPUs (AMD EPYC), summing to 2.0 min.", "r²SCAN relaxation, 5 runs (spin-polarised): from 37 s (4 atoms, 784 k-points, 6 steps) to 3.5 h (60 atoms, 60 k-points, 7 steps) on 16 vCPUs (AMD EPYC), summing to 3.6 h.", "r²SCAN single point with band energies (2 atoms, 20×20×20 k-mesh, bands at 232 k-points, spin-polarised): 27 s on 4 vCPUs (Intel Xeon 6975P-C).", "The learned potential PET-OMat, relaxations of the shaken end members, with the choice of their supercell (60 atoms): 25 s on 4 vCPUs (AMD EPYC).", "icet and the learned potential PET-OMat, search for a special quasirandom structure, and its relaxation to start DFT from (60 atoms): 32 s on 4 vCPUs (AMD EPYC).", "r²SCAN single point (2 atoms, 3,600 k-points): 38 s on 4 vCPUs (AMD EPYC).", "Together these used 97 vCPU-hours.", "Of these, the runs added for a random alloy's supercell (methods run: r²SCAN, a learned potential) used 97 vCPU-hours.", "A calculation may also rest on runs that weren't added for it.", "Its runs, timed or not, include those on its pure end members."]}}